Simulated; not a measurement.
{"formula": "NaInO2", "space_group": "R-3m", "property": "an insulator's gap by self-consistent GW, with excitons in the screening", "method": {"name": "QSGW with the vertex, starting from the crystal as relaxed in r²SCAN", "program": "VASP 6.6.1; our DFT code", "as_run": ["QSGW with the vertex, by VASP on top of our DFT code's G₀W₀, on the structure that r²SCAN relaxed in our DFT code, without spin–orbit coupling or phonons. Starting from HSE06, the levels and orbitals are iterated in both G and the screening, first plainly and then with the attraction between electrons and holes in the screening."], "by_quantity": ["band gap, least direct gap: QSGW with the vertex"], "in_general": "Quasiparticle self-consistent GW, with a vertex that adds the attraction between electrons and holes to its screening, and so removes most of plain QSGW's excess. A like method missed measured gaps by 0.3 eV on average over 101 crystals (Großmann and colleagues, 2025). Spin–orbit coupling and phonons, which both narrow gaps, are left out. Our DFT code calculates the first step and VASP the further cycles. Our own scripts extrapolate the first step in plane waves and k-points, add the cycles' change, corrected for their coarse mesh, and interpolate onto denser bands.", "caveats": ["The vertex's step is from 32 k-points, with 16 filled bands and 19 empty ones. The numerical error is about ±0.21 eV, its largest part from the vertex's bands and cycles."]}, "notes": ["QSGW with the vertex, by VASP on top of our DFT code's G₀W₀, on the structure that r²SCAN relaxed in our DFT code, without spin–orbit coupling or phonons. Starting from HSE06, the levels and orbitals are iterated in both G and the screening, first plainly and then with the attraction between electrons and holes in the screening.", "The attraction between electrons and holes makes the electrons screen more strongly, and that is what narrows the gap."], "values": {"band_gap_by_QSGW_with_the_vertex_in_eV": 5.06, "least_direct_gap_by_QSGW_with_the_vertex_in_eV": 5.14}, "structure": {"cell": {"a": 3.241, "c": 16.317}, "sites": [["Na", "3a", 0, 0, 0], ["In", "3b", 0, 0, 0.5], ["O", "6c", 0, 0, 0.2381]], "relaxed_in": "r²SCAN", "starting_structure": "a calculated one from the Materials Project"}, "notes_on_the_results": {"notes": ["Band gap by QSGW with the vertex: 5.06 eV, indirect, from the zone-boundary point k = (0, 0, 1.5) to Γ. The least direct gap is 5.14 eV, at Γ. Here k is in the reciprocal axes of the conventional cell.", "Between the two edge states HSE06 gives a gap of 3.59 eV, one step of GW from it gives 4.68, QSGW gives 5.62 and QSGW with the vertex gives 5.06.", "Spin–orbit coupling changes r²SCAN's gap by under 0.02 eV, which isn't included."], "on_the_method": {"uncertainty_of_the_calculation": {"band gap": "0.21 eV"}}}, "run_times": {"this_calculation": ["Our DFT code, G₀W₀@HSE06 quasiparticle energies with their ground state, 2 runs (4 atoms, 129 bands, 100 eV screening cutoff): 9 s (50 k-points) and 14 s (108 k-points) on 4 vCPUs (AMD EPYC).", "Our DFT code, G₀W₀@r²SCAN quasiparticle energies with their ground state, 4 runs (4 atoms, 16 k-points): from 4 s (129 bands, 100 eV screening cutoff) to 15 s (920 bands, 400 eV screening cutoff) on 4 vCPUs (AMD EPYC), summing to 31 s.", "Our DFT code, r²SCAN single point with band energies, 2 runs (4 atoms, 196 k-points): 3 s (bands at 24 k-points) and 4 s (bands at 2 k-points) on 4 vCPUs.", "Our DFT code, r²SCAN+SOC single point with band energies (4 atoms, 196 k-points, with a search for the band edges over many further k-points): 7 s on 4 vCPUs (AMD EPYC)."]}}